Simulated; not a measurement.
{"formula": "Sr2FeF7", "space_group": "P2_1/c", "property": "relaxed structure and formation energy", "method": {"name": "r²SCAN+U (U = 2.5 eV on Fe)", "program": "dft", "known_error": "On oxides and halides with a U in our tests, it missed measured formation enthalpies by 0.03 eV per atom and volumes by 1% on average. Its competing phases and elements may have used any of our builds. Put on one zero, their energies agreed within 0.13 meV per atom in nine of ten, but about one magnetic run in fifty ended in another state."}, "notes": ["A learned potential took the relaxation's first steps, and DFT finished it. No distortion of lower symmetry was looked for, except any that an order of spins or orbitals brings, so the crystal may be unstable against one.", "The hull is built from a list of measured and predicted phases of these elements, in the same method. Most of those were relaxed by a learned potential and then loosely by DFT, which in a few left the potential's cell as it was.", "The energies of the metals with a U, and of O₂, F₂ and Cl₂, each have a shift that is fitted to measured formation enthalpies.", "In our tests on fluorides of Cr and Co, the method favoured the metal's higher valence by about 0.2 eV per metal atom, which bears on the energy above the hull.", "A label such as Sr1 counts that element's sites, in the structure's order.", "The formation energy is relative to fcc Sr (ferromagnetic in r²SCAN, unlike the real metal; the moments lower that metal by about 8 meV per Sr atom), Fe's fitted energy and F₂'s fitted energy.", "Our list of phases has no other structure of this formula, so none was compared.", "In our tests on five chlorides and bromides, the gap in r²SCAN with a U was up to 1.5 eV too narrow. We have tested no fluoride, whose gap may be several eV too narrow.", "r²SCAN+U can choose the wrong magnetic order, or give one to a crystal that really has none."], "caution": "Some of these results are doubtful; see the notes after them.", "structure": {"cell": {"a": 5.387, "b": 12.084, "c": 8.142, "beta": 90.28}, "sites": [["Sr", "4e", 0.2369, 0.22, 0.4505], ["Sr", "4e", 0.2374, 0.5609, 0.3217], ["Fe", "4e", 0.2803, 0.6248, 0.7825], ["F", "4e", 0.0189, 0.7456, 0.3001], ["F", "4e", 0.0196, 0.6053, 0.594], ["F", "4e", 0.1945, 0.6316, 0.0155], ["F", "4e", 0.2113, 0.0358, 0.283], ["F", "4e", 0.3926, 0.074, 0.6275], ["F", "4e", 0.4833, 0.7337, 0.2927], ["F", "4e", 0.4872, 0.606, 0.5769]], "relaxed_in": "r²SCAN+U (U = 2.5 eV on Fe)", "before_relaxation": {"source": "a guess, made by putting other elements into another crystal's structure, and relaxing or resizing it with learned potentials", "space_group": "P2_1/c", "cell": {"a": 5.397, "b": 12.033, "c": 8.146, "beta": 90.24}, "sites": [["Sr", "4e", 0.2375, 0.2198, 0.4523], ["Sr", "4e", 0.2375, 0.5606, 0.3215], ["Fe", "4e", 0.2782, 0.6254, 0.7805], ["F", "4e", 0.0183, 0.745, 0.2982], ["F", "4e", 0.0201, 0.6056, 0.5924], ["F", "4e", 0.1902, 0.6305, 0.0126], ["F", "4e", 0.2103, 0.0357, 0.2817], ["F", "4e", 0.3964, 0.0739, 0.6281], ["F", "4e", 0.4822, 0.7333, 0.2902], ["F", "4e", 0.4874, 0.6064, 0.5755]]}}, "values": {"formation_energy_eV_per_atom": -3.611, "energy_above_hull_meV_per_atom": 10, "band_gap_eV": 4.09, "gap_is_direct": true, "least_direct_gap_eV": 4.09, "density_g_per_cm3": 4.56, "volume_Å3_per_atom": 13.25, "magnetic_order": "antiferromagnetic", "kind_of_order_is_decided_in_this_method": false, "net_moment_μB_per_formula_unit": 0.0, "dimensions_of_bonding": 3, "is_polar": false, "nearest_neighbours_Å": {"Fe–F": 1.96, "Sr–F": 2.42}, "neighbours": {"Sr1": "9 F at 2.43 to 2.63 Å [1 more F at 3.25 Å]", "Sr2": "10 F (9 at 2.42 to 2.64 and 1 at 3.11 Å)", "Fe": "7 F at 1.96 to 2.11 Å", "F1, F2, F6 and F7": "1 Fe at 2.03 to 2.11 Å and 3 Sr at 2.48 to 2.63 Å", "F3 and F5": "1 Fe at 1.96 to 2.00 Å and 2 Sr at 2.42 to 2.64 Å", "F4": "1 Fe at 1.98 Å and 3 Sr (1 at 2.58, 1 at 2.61 and 1 at 3.11 Å)"}, "shortest_distances_of_other_pairs_Å": {"Sr–Fe": 3.54, "Sr–Sr": 3.88}, "lowest_mixture_of_other_formulas": [{"formula": "SrFeF5", "space_group": "P2_1/c", "share_of_atoms": 0.7, "formation_energy_eV_per_atom": -3.349, "structure_is_from": "the Materials Project"}, {"formula": "SrF2", "space_group": "Fm-3m", "share_of_atoms": 0.3, "formation_energy_eV_per_atom": -4.254, "structure_is_from": "the Materials Project"}], "energy_above_that_mixture_meV_per_atom": 10}, "notes_on_the_results": {"notes": ["The lowest orders that were compared lie within 1 meV per magnetic atom of each other, so in this method the crystal would order only below about 10 K, if at all, unless other pairs of spins couple more strongly.", "Through its 9 F, Sr1 shares a face with 1 Sr, edges with 6 Sr and 4 Fe, and corners with 1 Sr and 1 Fe. Through its 10 F, Sr2 shares faces with 1 Sr and 1 Fe, edges with 6 Sr and 3 Fe, and corners with 3 Sr and 1 Fe. Through its 7 F, Fe shares a face with 1 Sr, edges with 7 Sr, and corners with 2 Sr.", "The relaxed crystal is itself among the listed phases, one built by analogy with a form of Sr₂InF₇.", "The magnetic order is undecided, since the lowest states are too close to rank with confidence.", "Occupations of the d shells' natural orbitals, out of 1 for each spin, with U = 2.5 eV on Fe: Fe, majority 0.99 × 5 and minority 0.19, 0.18, 0.12, 0.08, 0.07.", "The band gap is direct, at the zone-boundary point k = (0.5, 0, 0). The valence bands are as high at a point near k = (0.43, 0, −0.18), to within 0.01 eV. Here k is in the reciprocal axes of the conventional cell."]}, "run_times": {"relaxation_and_ground_state": ["The learned potential PET-OMat, first guess at the structure, which DFT may not use (40 atoms): 7 s on 4 vCPUs (Intel Xeon).", "r²SCAN+U single point, 21 runs: from 10 s (40 atoms, 24 k-points, light settings) to 85 s (40 atoms, 84 k-points, spin-polarised) on 16 vCPUs, summing to 8.7 min.", "r²SCAN+U relaxation (40 atoms, 24 k-points, spin-polarised, 5 steps): 37 s on 16 vCPUs (AMD EPYC).", "r²SCAN+U single point with band energies, 2 runs (40 atoms, 84 k-points, spin-polarised): 81 s (bands at 32 k-points) and 2.6 min (bands at 75 k-points) on 16 vCPUs (AMD EPYC).", "Together these used 3.5 vCPU-hours."]}}